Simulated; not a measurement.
{"series": "Capture at the levels of v_Zr–H_i in Hf₀.₅Zr₀.₅O₂ in hafnia's polar orthorhombic form, with Hf and Zr in alternate (001) planes", "what_changes": "the charge", "about": "These values are gathered from the members' own records, and the series may have further members that aren't given here. A pair of members is compared in the methods that have both. The methods disagree on it if two put it in opposite orders, each by more than any stated margin, and it's otherwise too close to tell if one is within that margin. Signs are counted likewise. A percentage is null where the mean size is within the margin. Agreement between methods doesn't show that they're right.", "quantities": [{"quantity": "the level above the valence band, in eV", "methods_and_checks": ["DFT, in supercells of 120 to 224 sites, with the screened hybrid HSE06, r²SCAN with 1/ε∞ of exact exchange (DD-r²SCAN), the middle-range hybrid HISS and plain r²SCAN. Each has its own band edges and its own curves, along the line between the two charges' minima. A small v is a vacancy. HSE06's levels passed their lab check, missing 55 measured ones, mostly in Si, Ge and GaN, by 0.13 eV on average (10% of the gap), while HISS's and r²SCAN's failed it. HSE06's differences within a host missed by 0.14 eV, nearly their own mean size, its only three in oxides were about 0.4 eV too shallow, and no gate oxide or silicon nitride was checked."], "members": [{"member": "(+2/+1)", "note": "Its own record has further notes. It's outside the gap in r²SCAN.", "HSE06": 0.63, "DD-r²SCAN": 0.91, "HISS": 1.03, "r²SCAN": -0.03}, {"member": "(0/-1)", "HSE06": 1.6, "DD-r²SCAN": 1.93, "HISS": 2.11, "r²SCAN": 0.83}, {"member": "(-2/-3)", "note": "-2 is never the stable charge. Its own record has further notes.", "HSE06": 1.4, "DD-r²SCAN": 1.8, "HISS": 1.96, "r²SCAN": 0.7}], "agreement": {"margin": 0.03, "all methods": {"on_each_member's_sign": {"disagree": 0}, "on_each_pair's_order": {"disagree": 0}}, "DD-r²SCAN against HSE06": {"on_each_member's_sign": {"disagree": 0}, "on_each_pair's_order": {"disagree": 0}, "mean_difference": 0.337, "mean_absolute_difference_as_percent_of_the_mean_size": 27.8, "mean_absolute_difference_in_changes_between_members_as_percent_of_their_mean_size": 12.4}, "HISS against HSE06": {"on_each_member's_sign": {"disagree": 0}, "on_each_pair's_order": {"disagree": 0}, "mean_difference": 0.49, "mean_absolute_difference_as_percent_of_the_mean_size": 40.5, "mean_absolute_difference_in_changes_between_members_as_percent_of_their_mean_size": 16.5}, "r²SCAN against HSE06": {"on_each_member's_sign": {"disagree": 0}, "on_each_pair's_order": {"disagree": 0}, "mean_difference": -0.71, "mean_absolute_difference_as_percent_of_the_mean_size": 58.7, "mean_absolute_difference_in_changes_between_members_as_percent_of_their_mean_size": 11.3}}}, {"quantity": "the mean of the two charges' relaxation energies, in eV", "methods_and_checks": ["DFT, in supercells of 120 to 224 sites, with the screened hybrid HSE06, r²SCAN with 1/ε∞ of exact exchange (DD-r²SCAN), the middle-range hybrid HISS and plain r²SCAN. Each has its own band edges and its own curves, along the line between the two charges' minima. A small v is a vacancy. These missed their lab check: 20 in HSE06, mostly in GaN, were too large by 0.17 eV on average (53% of their mean), as an offset and not a factor, though changes within a host were good to 28%."], "members": [{"member": "(+2/+1)", "note": "Its own record has further notes. HSE06's, DD-r²SCAN's and r²SCAN's rest on an extended curve.", "HSE06": 1.23, "DD-r²SCAN": 1.27, "HISS": 1.43}, {"member": "(0/-1)", "note": "r²SCAN's rests on an extended curve.", "HSE06": 1.52, "DD-r²SCAN": 1.56, "HISS": 1.66, "r²SCAN": 1.23}, {"member": "(-2/-3)", "note": "-2 is never the stable charge. Its own record has further notes. r²SCAN's rests on an extended curve.", "HSE06": 1.36, "DD-r²SCAN": 1.41, "HISS": 1.54, "r²SCAN": 1.05}]}, {"quantity": "the classical barrier to capturing an electron, in eV, where the level is in the gap and the curves give one under 2.5", "methods_and_checks": ["DFT, in supercells of 120 to 224 sites, with the screened hybrid HSE06, r²SCAN with 1/ε∞ of exact exchange (DD-r²SCAN), the middle-range hybrid HISS and plain r²SCAN. Each has its own band edges and its own curves, along the line between the two charges' minima. A small v is a vacancy. These missed their lab check: half of 16 in HSE06 were 0.12 to 2.3 eV where the measured activation energy is under 0.09, so a high one doesn't show that the real capture is slow."], "members": [{"member": "(+2/+1)", "note": "Its own record has further notes. HSE06's is over 2.5."}, {"member": "(0/-1)"}, {"member": "(-2/-3)", "note": "-2 is never the stable charge. Its own record has further notes. HSE06's and r²SCAN's rest on an extended curve."}]}, {"quantity": "the classical barrier to capturing a hole, in eV, where the level is in the gap and the curves give one under 2.5", "methods_and_checks": ["DFT, in supercells of 120 to 224 sites, with the screened hybrid HSE06, r²SCAN with 1/ε∞ of exact exchange (DD-r²SCAN), the middle-range hybrid HISS and plain r²SCAN. Each has its own band edges and its own curves, along the line between the two charges' minima. A small v is a vacancy. These missed their lab check: half of 16 in HSE06 were 0.12 to 2.3 eV where the measured activation energy is under 0.09, so a high one doesn't show that the real capture is slow."], "members": [{"member": "(+2/+1)", "note": "Its own record has further notes. HSE06's and DD-r²SCAN's rest on an extended curve.", "HSE06": 0.07, "DD-r²SCAN": 0.02, "HISS": 0.02}, {"member": "(0/-1)", "note": "HSE06's, DD-r²SCAN's, HISS's and r²SCAN's rest on an extended curve.", "HSE06": 0.01, "DD-r²SCAN": 0.04, "HISS": 0.04, "r²SCAN": 0.01}, {"member": "(-2/-3)", "note": "-2 is never the stable charge. Its own record has further notes. HSE06's, DD-r²SCAN's, HISS's and r²SCAN's rest on an extended curve.", "HSE06": 0.0, "DD-r²SCAN": 0.04, "HISS": 0.05, "r²SCAN": 0.0}], "agreement": {"margin": 0.03, "all methods": {"on_each_member's_sign": {"agree": 0, "disagree": 0}, "on_each_pair's_order": {"agree": 0, "disagree": 0}}, "DD-r²SCAN against HSE06": {"on_each_member's_sign": {"agree": 0, "disagree": 0}, "on_each_pair's_order": {"agree": 0, "disagree": 0}, "mean_difference": 0.00667, "mean_absolute_difference_as_percent_of_the_mean_size": null, "mean_absolute_difference_in_changes_between_members_as_percent_of_their_mean_size": 128.6}, "HISS against HSE06": {"on_each_member's_sign": {"agree": 0, "disagree": 0}, "on_each_pair's_order": {"agree": 0, "disagree": 0}, "mean_difference": 0.01, "mean_absolute_difference_as_percent_of_the_mean_size": null, "mean_absolute_difference_in_changes_between_members_as_percent_of_their_mean_size": 142.9}, "r²SCAN against HSE06": {"on_each_member's_sign": {"agree": 0, "disagree": 0}, "on_each_pair's_order": {"agree": 0, "disagree": 0}, "mean_difference": 0.0, "mean_absolute_difference_as_percent_of_the_mean_size": null, "mean_absolute_difference_in_changes_between_members_as_percent_of_their_mean_size": null}}}]}